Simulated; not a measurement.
{"formula": "Y3Au4In2", "space_group": "Amm2", "property": "Mössbauer parameters", "of": {"nucleus": "197Au"}, "method": {"name": "r²SCAN", "program": "dft", "known_error": "Those of linear gold(I) were 11 to 38% too small, and those of square-planar gold(III) up to 1.9 mm/s off, most of all where the measured one is near zero."}, "notes": ["Spin–orbit coupling is left out, which can move the gradients at and beside Au and In. In our tests it moved some heavy elements' by next to nothing, and Bi's in Bi₂Se₃ by over half.", "The line was fitted to shifts from −1.47 to +2.45 mm/s, so one outside that range may be further off."], "values": {"sites": {"Au1": {"isomer_shift_mm_per_s": null, "quadrupole_splitting_mm_per_s": 1.25, "Vzz_1e21_V_per_m2": 11.7, "asymmetry": 0.25, "Vzz_axis": "along a"}, "Au2": {"isomer_shift_mm_per_s": null, "quadrupole_splitting_mm_per_s": -1.69, "Vzz_1e21_V_per_m2": -15.0, "asymmetry": 0.61, "Vzz_axis": "along b"}, "Au3": {"isomer_shift_mm_per_s": null, "quadrupole_splitting_mm_per_s": 2.89, "Vzz_1e21_V_per_m2": 27.2, "asymmetry": 0.11, "Vzz_axis": "along a"}}}, "structure": {"cell": {"a": 3.809, "b": 13.352, "c": 7.901}, "sites": [["Y", "2a", 0, 0, 0], ["Y", "4d", 0, 0.187, 0.3697], ["Au", "2a", 0, 0, 0.5849], ["Au", "2b", 0.5, 0, 0.2972], ["Au", "4e", 0.5, 0.1738, 0.0695], ["In", "4e", 0.5, 0.1312, 0.7159]], "relaxed_in": "r²SCAN", "starting_structure": "a calculated one, made by putting other elements into a structure from the Materials Project or the Crystallography Open Database and relaxing it with the learned potential PET-OMat"}, "ground_state": {"method": "r²SCAN", "program": "dft", "energy_above_hull_meV_per_atom": 17, "magnetic_order": "none"}, "notes_on_the_results": {"notes": ["The parameters are for atoms at rest. Velocities are for the γ ray of 77.3 keV. The splitting has the sign of eQVzz, for the ground level's tabulated quadrupole moment Q of +547 mb (Stone, IAEA, INDC(NDS)-0833, 2021). A site's number counts its element's sites in the structure's order.", "At Au1 the isomer shift comes out as +4.51 mm/s.", "At Au2 the isomer shift comes out as +3.94 mm/s.", "At Au3 the isomer shift comes out as +5.35 mm/s.", "By Löwdin's projections in the DFT code, Au1's d orbitals hold 9.60 electrons, and dxy + dx²−y² − (dxz + dyz)/2 − dz² is 0.00, with z along the axis of Vzz; Au2's d orbitals hold 9.62 electrons, and dxy + dx²−y² − (dxz + dyz)/2 − dz² is 0.00, with z along the axis of Vzz; Au3's d orbitals hold 9.57 electrons, and dxy + dx²−y² − (dxz + dyz)/2 − dz² is −0.02, with z along the axis of Vzz. These counts move charge from anions to cations, so they compare only between sites with like neighbours, and to about 0.03 electron. A positive imbalance makes Vzz more positive, but uneven p orbitals, which aren't counted, often outweigh it.", "The isomer shift is against a source in Pt, from the density at the nucleus by a straight line that is fitted to the measured shifts of 12 sites. It misses those by nearly a fifth of their range, so the shift isn't given as a value."]}, "run_times": {"this_property": ["r²SCAN single point with electric field gradients (9 atoms, 1,848 k-points): 3.0 min on 4 vCPUs (Intel Xeon).", "r²SCAN single point with electric field gradients on a coarser k-mesh as a check (9 atoms, 936 k-points): 2.2 min on 4 vCPUs (Intel Xeon).", "r²SCAN single point (9 atoms, 480 k-points): 65 s on 4 vCPUs (AMD EPYC).", "Together these used 25 vCPU-minutes."]}}